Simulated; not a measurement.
{"formula": "Rb3AuS2", "space_group": "R-3c", "property": "Bader charges", "method": {"name": "r²SCAN+rVV10, with Bader's analysis of the density", "program": "our DFT code", "known_error": "In our tests on over 100 crystals, our DFT code's and VASP's mean charges of an element differed by 0.01 e in the median, and by about 0.3 e at most, in perchlorates, where our DFT code's match a calculation with all the electrons."}, "notes": ["A Bader charge is not an oxidation state: in a salt it's usually smaller, and in an alloy it also counts how the atoms share the space.", "Our own script averages the atoms' charges, and gives any maximum of the density on a bond between two like atoms of a non-metal or metalloid to those atoms.", "The values leave out spin–orbit coupling.", "The remaining notes are on the crystal's structure and ground state.", "The gap in r²SCAN+rVV10 is typically 20 to 30% too narrow, by our tests."], "values": {"mean_charges_e": {"Rb": 0.79, "Au": -0.18, "S": -1.1}, "mean_basin_volumes_Å3": {"Rb": 30.3, "Au": 35.8, "S": 38.5}}, "structure": {"cell": {"a": 8.958, "c": 17.973}, "sites": [["Rb", "18e", 0.2836, 0, 0.25], ["Au", "6b", 0, 0, 0], ["S", "12c", 0, 0, 0.1288]], "relaxed_in": "r²SCAN+rVV10", "starting_structure": "a calculated one from the Open Quantum Materials Database"}, "ground_state": {"method": "r²SCAN+rVV10", "program": "our DFT code", "energy_above_hull_meV_per_atom": 0, "magnetic_order": "none"}, "notes_on_the_results": {"notes": ["The basins leave out 2% of the cell, where the density is under 0.001 electrons per bohr³."]}, "run_times": {"this_property": ["Our DFT code, r²SCAN+rVV10 single point with Bader charges (12 atoms, 5×5×5 k-mesh): 38 s on 4 vCPUs (Intel Xeon)."]}}